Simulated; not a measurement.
{"formula": "CaPt2GaGe", "space_group": "P4/nmm", "property": "plasma frequency and Fermi velocity", "method": {"name": "r²SCAN", "program": "The DFT code and BoltzTraP2 26.3.1", "known_error": "In our tests on 28 metals, its plasma frequencies missed the measured ones by 13% in the median and were mostly too high, most of all in the magnets Fe and FeSn, at 1.7 and 2.6 times the measured."}, "notes": ["BoltzTraP2 interpolated the bands from 1768 irreducible k-points. The sums over the Fermi surface are at 300 K, without spin–orbit coupling. The plasma frequency is Drude's, unscreened. All electrons are taken to have one mean free path λ, which isn't calculated. Correlations that make electrons heavier are left out."], "values": {"plasma_frequency_eV": 4.92, "rms_fermi_velocity_1e5_m_per_s": 5.62, "resistivity_times_mean_free_path_1e-16_ohm_m2": 12.0, "lowest_plasma_frequency_eV": 3.59, "highest_plasma_frequency_eV": 5.46, "resistivity_times_mean_free_path_along_best_axis_1e-16_ohm_m2": 9.41, "resistivity_times_mean_free_path_along_worst_axis_1e-16_ohm_m2": 26.5}, "structure": {"origin_choice": 2, "cell": {"a": 4.184, "c": 10.639}, "sites": [["Ca", "2c", 0.25, 0.25, 0.2494], ["Pt", "2a", 0.75, 0.25, 0], ["Pt", "2c", 0.25, 0.25, 0.637], ["Ga", "2b", 0.75, 0.25, 0.5], ["Ge", "2c", 0.25, 0.25, 0.8675]], "relaxed_in": "r²SCAN", "starting_structure": "a calculated one from the Open Quantum Materials Database"}, "ground_state": {"method": "r²SCAN", "program": "dft", "energy_above_hull_meV_per_atom": 0, "magnetic_order": "none"}, "notes_on_the_results": {"notes": ["The plasma frequency is 5.46 eV in the ab plane and 3.59 along c, with a root mean square of 4.92. On their own k-mesh, these sums have 0.55 states per eV and atom at the Fermi level.", "The resistivity times λ is 9.41 × 10⁻¹⁶ Ω m² in the ab plane and 26.5 along c, with a harmonic mean of 12.0."]}, "run_times": {"this_property": ["r²SCAN single point with band energies (10 atoms, 256 k-points, bands at 50 k-points): 24 s on 4 vCPUs (AMD EPYC).", "r²SCAN single point with band energies, 9 runs (10 atoms, 256 k-points): from 14 s (bands at 126 k-points) to 26 s (bands at 884 k-points) on 16 vCPUs (AMD EPYC), summing to 3.0 min.", "BoltzTraP2, band interpolation and Boltzmann transport, 5 runs (10 atoms): from 6 s (8 bands, 50 irreducible k-points) to 26 s (9 bands, 1,768 irreducible k-points) on 4 vCPUs (Intel Xeon), summing to 55 s.", "Together these used 54 vCPU-minutes."]}}